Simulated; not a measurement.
{"formula": "CaGa", "space_group": "I4/mmm", "property": "optical response and colour of a metal", "method": {"name": "r²SCAN", "program": "dft", "known_error": "In our tests on 21 metals, its reflectance near 633 nm missed the measured one by 4 percentage points in the median, but by 19 to 28 in copper, TiN and AuAl₂, and in an earlier test by 38 in VN."}, "notes": ["The spectrum is that of independent particles, without local fields or spin–orbit coupling. The free electrons' damping isn't calculated, but taken as 0.1 eV. The transitions between bands are smeared by 0.1 eV, and their lifetimes, which would smooth peaks and dips, are left out.", "A reflectance is a flat surface's at normal incidence, and the colour is that of its mirror reflection in daylight. They and ε are means over polarisations. The film is free-standing and has that mean ε, and the sunlight is AM1.5G. The sphere is far smaller than the wavelength, and a value for a range is a mean over photon energy.", "The lowest plasmon is taken as the first energy at which ε₁ rises through zero with an ε₂ under 2, or under 5 if that zero is sharp. The strongest peak of energy loss can lie far higher. Over 8 eV ε₁ often grazes zero, so the plasmon can be many eV wide, and another zero could have counted. Its energy hasn't been tested against measurement."], "values": {"unscreened_plasma_energy_of_free_electrons_eV": 3.72, "least_unscreened_plasma_energy_over_polarisations_eV": 3.25, "polarisation_of_plasmon_and_onset": "along c", "lowest_plasmon_eV": 12.59, "interband_onset_eV": null, "reflectance_percent": {"450 nm": 55, "550 nm": 61, "633 nm": 63, "650 nm": 64}, "permittivity_at_633_nm": {"ε1": -9.2, "ε2": 19}, "interband_ε2": {"0.5 eV": 30, "0.75 eV": 20, "1 eV": 26, "1.25 eV": 21, "1.5 eV": 37, "2 eV": 18, "3 eV": 7.5, "5 eV": 6.2}, "plasmonic_quality_−ε1/ε2_at_633_nm": 0.47, "colour_CIELAB": {"L*": 82, "a*": 0, "b*": 6, "C*": 6}, "sunlight_absorbed_by_an_opaque_piece_percent": 41, "daylight_through_a_10_nm_film_percent": 28, "width_of_hyperbolic_range_eV": 0.0, "absorption_of_a_small_sphere_in_water_um2_per_um3": {"400 to 700 nm": 23, "700 to 1350 nm": 4.9}, "mean_interband_ε2_from_800_to_2500_nm": 25}, "structure": {"cell": {"a": 6.843, "c": 8.201}, "sites": [["Ca", "4d", 0, 0.5, 0.25], ["Ca", "4e", 0, 0, 0.1958], ["Ga", "8h", 0.3015, 0.3015, 0]], "relaxed_in": "r²SCAN", "starting_structure": "a calculated one from the Alexandria database"}, "ground_state": {"method": "r²SCAN", "program": "dft", "energy_above_hull_meV_per_atom": 24, "magnetic_order": "none"}, "notes_on_the_results": {"notes": ["The free electrons' plasma energy is 3.72 eV (3.3 across c and 4.5 along c). The plasmon is given for light polarised along c, where the crystal conducts best. That polarisation's ε₁ first rises through zero at 1.30 eV, but with an ε₂ of 13 that is too damped to count as a plasmon. The lowest zero that is sharp, or has little loss, is the plasmon at 12.59 eV.", "Up to 8 eV, the mean ε₂ of the transitions between bands has a local peak of 41 at 1.6 eV. For light polarised along c, the ε₂ of the transitions between bands is already over 1 at 0.3 eV, the lowest energy that is looked at, so no onset is given. A clear window, in which it stays under 1 just above the plasmon, is looked for only where the plasmon lies under 5 eV.", "At 633 nm, depending on the polarisation, it reflects 66% across c and 58% along c, a contrast of 9 points by the unrounded values.", "The absorption of a small sphere of it in water has no strong, clear peak between 0.5 and 5 eV, but rises to 81 μm² per μm³ by 5 eV. The sphere's plasmon needs ε₁ near −3.5 and a small ε₂.", "From 0.67 eV to 1.29 eV, ε₁ is negative for one polarisation and positive for another, and that is the widest of several such stretches. But to count as hyperbolic it has to be larger in size than ε₂ in both, and no such range is 0.05 eV wide. Within that stretch it comes nearest at 0.84 eV, where ε is 16 + 25i across c and −22 + 26i along c.", "The remaining notes are on the crystal's structure and ground state.", "The crystal lies 24 meV per atom above another structure of this formula, one from the Materials Project in space group Cmcm."]}, "run_times": {"this_property": ["r²SCAN single point with independent-particle optics (8 atoms, 7×7×7 k-mesh, 121 bands, k·p interpolation between the k-points): 65 s on 4 vCPUs (Intel Xeon)."]}}